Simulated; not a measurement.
{"formula": "Ba2CaGa2P4", "space_group": "C2/m", "property": "lattice thermal conductivity", "of": {"temperature_K": 300}, "method": {"name": "the phonons' Boltzmann equation with three-phonon, four-phonon and isotope scattering, and wave-like tunnelling between branches, on forces from r²SCAN+rVV10", "program": "The DFT code, phono3py 4.13 and FourPhonon 1.3, with our own scripts for the force constants", "known_error": "In our test of r²SCAN near 300 K on 44 crystals that are bonded in three dimensions, it lay typically 13% above single crystals' measured values and 50% above polycrystals', and one in ten was off by a factor of 2."}, "notes": ["Ba and Ca are ordered here on sites with like surroundings, over which a real sample may mix them at random. The conductivity is the ordered model's. Scattering by disorder is left out, so the disordered alloy's may be several times lower, above all where it mixes unlike masses.", "The conductivity is a mean over directions, for the perfect lattice as it is at 0 K, whether or not that survives to this temperature.", "The force constants were fitted to the forces in 158 randomly displaced supercells, with Born charges found by perturbation theory with r²SCAN.", "The strongest bonds set the cubic forces' share, which says little of a loosely held atom.", "The carriers' medians are weighted by the heat that each mode carries, and that of the free path needn't be the product of the other two. These medians follow whichever modes still carry the heat, so more scattering can raise them.", "The carriers' speed along a direction is only its part that way, and the figures that name no direction are of the mean.", "Branches are counted from the lowest at each wavevector.", "The phonons' mesh has 1,350 wavevectors, and a listed mode's share of the heat is that of all its equivalent wavevectors together. The modes nearest Γ also stand for the longer waves that the mesh misses, so their shares, and those of the lowest frequencies, depend on the mesh.", "Tunnelling between branches is in the conductivity, and is left out of the shares of the heat and of the medians.", "An element's sites are numbered in the order in which the structure lists them.", "Wavevectors q are in the reciprocal axes of the conventional cell."], "caution": "The crystal's structure or ground state is in some doubt; see the notes after the results.", "structure": {"cell": {"a": 15.546, "b": 4.024, "c": 7.554, "beta": 109.68}, "sites": [["Ba", "4i", 0.1253, 0, 0.549], ["Ca", "2a", 0, 0, 0], ["Ga", "4i", 0.3331, 0, 0.0229], ["P", "4i", 0.2109, 0, 0.1758], ["P", "4i", 0.4757, 0, 0.2511]], "relaxed_in": "r²SCAN+rVV10", "starting_structure": "a calculated one from the Alexandria database"}, "values": {"conductivity_W_per_m_K": 3.0, "conductivity_by_axis_W_per_m_K": {"a": 2.2, "b": 4.4, "c": 2.2}, "principal_conductivities_W_per_m_K": [2.1, 2.5, 4.4], "isotopically_pure_conductivity_W_per_m_K": 3.0, "conductivity_in_100_nm_grains_W_per_m_K": 2.1, "conductivity_by_axis_within_one_100_nm_grain_W_per_m_K": {"a": 1.5, "b": 3.2, "c": 1.4}, "frequency_below_which_heat_is_carried_in_100_nm_grains_cm-1": {"50%": 59, "90%": 166}, "percent_of_heat_by_the_lowest_three_branches_in_100_nm_grains": 56, "lattice_thermal_diffusivity_mm2_per_s": 1.9, "isochoric_heat_capacity_MJ_per_m3_K": 1.56, "heat_carriers": {"median_free_path_nm": 30, "median_speed_km_per_s": 2.3, "median_lifetime_ps": 12, "percent_of_heat_capacity_that_carries_half_the_heat": 1.1}, "heat_carriers_along_the_best_direction": {"median_speed_km_per_s": 1.6, "median_lifetime_ps": 9.0, "percent_of_heat_capacity_that_carries_half_the_heat": 1.8}, "heat_carriers_along_the_worst_direction": {"median_speed_km_per_s": 1.7, "median_lifetime_ps": 15, "percent_of_heat_capacity_that_carries_half_the_heat": 0.41}, "frequency_below_which_heat_is_carried_cm-1": {"50%": 47, "90%": 136}, "percent_of_heat_by_frequency_cm-1": {"0 to 25": 17, "25 to 50": 36, "50 to 75": 20, "75 to 100": 10, "100 to 125": 5, "125 to 150": 3, "150 to 175": 2, "175 to 200": 1, "200 to 225": 1, "over 225": 5}, "percent_of_heat_by_branch": {"1": 18, "2": 26, "3": 24, "4": 6, "5": 4, "6": 2, "7 to 27": 20}, "modes_that_carry_the_most_heat": [{"branch": 3, "at": "q = (0, 1/15, 0)", "equivalent_wavevectors": 2, "frequency_cm-1": 28, "speed_km_per_s": 4.8, "lifetime_ps": 73, "percent_of_heat": 3.5}, {"branch": 3, "at": "q = (0, 0, 1/9)", "equivalent_wavevectors": 2, "frequency_cm-1": 26, "speed_km_per_s": 4.9, "lifetime_ps": 68, "percent_of_heat": 2.8}, {"branch": 3, "at": "q = (1/5, 1/15, 0)", "equivalent_wavevectors": 4, "frequency_cm-1": 34, "speed_km_per_s": 4.5, "lifetime_ps": 29, "percent_of_heat": 1.9}, {"branch": 2, "at": "q = (1/5, 0, −1/9)", "equivalent_wavevectors": 2, "frequency_cm-1": 15, "speed_km_per_s": 2.8, "lifetime_ps": 130, "percent_of_heat": 1.7}, {"branch": 3, "at": "q = (1/5, 1/15, −1/9)", "equivalent_wavevectors": 4, "frequency_cm-1": 35, "speed_km_per_s": 4.3, "lifetime_ps": 30, "percent_of_heat": 1.7}, {"branch": 2, "at": "q = (0, 1/15, 1/9)", "equivalent_wavevectors": 4, "frequency_cm-1": 22, "speed_km_per_s": 2.8, "lifetime_ps": 61, "percent_of_heat": 1.5}, {"branch": 3, "at": "q = (1/5, 0, 0)", "equivalent_wavevectors": 2, "frequency_cm-1": 21, "speed_km_per_s": 4.5, "lifetime_ps": 46, "percent_of_heat": 1.4}, {"branch": 3, "at": "q = (0, 1/15, 1/9)", "equivalent_wavevectors": 4, "frequency_cm-1": 34, "speed_km_per_s": 4.3, "lifetime_ps": 22, "percent_of_heat": 1.3}], "heat_capacity_weighted_anharmonic_linewidth_percent_of_frequency": 1.7, "cubic_forces_at_classical_thermal_displacements_percent_of_harmonic": 20, "four_phonon_percent_of_heat_carrying_phonons_scattering": 6, "tunnelling_percent_of_conductivity": 4}, "ground_state": {"method": "r²SCAN+rVV10", "program": "dft", "energy_above_hull_meV_per_atom": 0, "magnetic_order": "none"}, "notes_on_the_results": {"notes": ["The direction of the lowest principal value lies 34° from a.", "The conductivity would be 6% higher without four-phonon scattering, and 1% lower in the relaxation-time approximation.", "Our own correction for the longest sound waves, which phono3py's mesh samples poorly, gives 11% of the conductivity.", "The grains' walls are taken to scatter every phonon. The conductivity in grains includes 0.11 W/(m K) of tunnelling, which was calculated again with the walls' scattering added to the modes' widths. The values by axis within one grain include tunnelling.", "Tunnelling isn't calculated again for the mean values without four-phonon scattering and with one isotope of each element, but is held at 0.11 W/(m K).", "By the fitted force constants, the lowest optical mode at Γ is 59 cm⁻¹, moving the atoms mostly along b, with 99% of its kinetic energy on Ba; and the lowest mode of the waves that double the cell, at q = (0, 0, 1/2), is 38 cm⁻¹, moving the atoms mostly along b, with 51% of its kinetic energy on Ba, 25% on Ga and 17% on P (10% on P1). Under 40 cm⁻¹ the fit can be off by tens of cm⁻¹, and can hide a weak instability. A mode can be low because its atoms are heavy, so these shares needn't show which atom is held most loosely.", "A separate calculation of its harmonic spectrum, by frozen waves, found no imaginary mode at its own wavevectors.", "The remaining notes are on the crystal's structure and ground state.", "In r²SCAN+rVV10, a gap as narrow as this crystal's is often half the real one, or less."]}, "run_times": {"this_property": ["Drawing of randomly displaced supercells: 1 s on 4 vCPUs (AMD EPYC).", "r²SCAN+rVV10 single point, 162 runs: from 8 s (36 atoms, 18 k-points) to 39 s (45 atoms, 48 k-points) on 16 vCPUs, summing to 43 min.", "r²SCAN DFPT permittivity and Born charges with their ground state (9 atoms, 200 k-points, further k-points of its own for the field's response): 2.0 min on 16 vCPUs (AMD EPYC).", "phono3py and FourPhonon, phonon Boltzmann transport with three-phonon scattering and randomly sampled four-phonon processes, after a fit of force constants to given forces (9 atoms, 1,350 three-phonon q-points): 5.5 min on 16 vCPUs (Intel Xeon).", "Together these used 13 vCPU-hours."]}}